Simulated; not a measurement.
{"formula": "CaY5Te6", "space_group": "C2/m", "property": "electric field gradients and quadrupole couplings", "method": {"name": "r²SCAN+rVV10", "program": "dft", "known_error": "In our tests on 74 crystals, 83 quadrupole couplings of various elements lay typically 10% from the measured ones, and within 25% four times in five, though small ones can be far off."}, "notes": ["The gradients are for atoms at rest. Vzz is the tensor's principal value of largest size. A coupling is the size of eQVzz/h, for the isotope's tabulated quadrupole moment Q (Stone, IAEA, INDC(NDS)-0833, 2021). A site's number counts its element's sites in the structure's order.", "Spin–orbit coupling is left out, which can move the gradients at and beside Te. In our tests it moved some heavy elements' by next to nothing, and Bi's in Bi₂Se₃ by over half."], "values": {"sites": {"Ca": {"Vzz_1e21_V_per_m2": -0.17, "asymmetry": 0.01, "Vzz_axis": "towards a neighbouring Te", "isotope": "43Ca", "quadrupole_coupling_size_MHz": 0.171, "highest_NQR_line_MHz": 0.037}, "Y1": {"Vzz_1e21_V_per_m2": -0.89, "asymmetry": 0.43}, "Y2": {"Vzz_1e21_V_per_m2": 0.29, "asymmetry": 0.48}, "Y3": {"Vzz_1e21_V_per_m2": 0.47, "asymmetry": 0.14}, "Te1": {"Vzz_1e21_V_per_m2": -2.34, "asymmetry": 0.61}, "Te2": {"Vzz_1e21_V_per_m2": -2.17, "asymmetry": 0.11}}}, "structure": {"cell": {"a": 7.538, "b": 13.114, "c": 7.533, "beta": 109.64}, "sites": [["Ca", "2a", 0, 0, 0], ["Y", "2d", 0, 0.5, 0.5], ["Y", "4g", 0, 0.3322, 0], ["Y", "4h", 0, 0.1651, 0.5], ["Te", "4i", 0.2514, 0, 0.7522], ["Te", "8j", 0.2489, 0.3332, 0.7481]], "relaxed_in": "r²SCAN+rVV10", "starting_structure": "a calculated one from the Alexandria database"}, "ground_state": {"method": "r²SCAN+rVV10", "program": "dft", "energy_above_hull_meV_per_atom": 35, "magnetic_order": "none"}, "notes_on_the_results": {"notes": ["At Y1, Y2, Y3, Te1 and Te2, a coarser mesh of k-points may change the gradient by up to a quarter, or by 0.04 × 10²¹ V/m² where it is small."]}, "run_times": {"this_property": ["r²SCAN+rVV10 single point with electric field gradients, 2 runs (12 atoms): 19 s (294 k-points) and 22 s (576 k-points) on 16 vCPUs (AMD EPYC)."]}}